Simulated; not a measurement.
{"formula": "Ti3NbN", "space_group": "Pm-3m", "property": "orbital make-up of the electronic states", "method": {"name": "r²SCAN, with Löwdin's projections of the states", "program": "our DFT code", "known_error": "In our tests on 61 crystals, our DFT code and VASP agreed within 0.05 eV on a centre and 1 point on a share nine times in ten, but another choice of orbitals often changes a share by 10 to 60% of itself, and typically moves a centre by 0.1 eV, or by 0.3 for an early metal's d and 0.7 for a metal's p."}, "notes": ["Our DFT code projects the states on free atoms' orbitals, made orthogonal by Löwdin's method, and our own script averages over energy, so counts and shares are approximate.", "A shell's centre is the mean energy of the middle 80% of its filled states, over all its element's atoms, and its marks are the means around their 10% and 90% points. Its count includes its share of the bonds, so a formally empty shell has one too.", "What a shell has below the lowest energy that is counted, as in the 2s bands of N, O and F, is left out, so its count can be short.", "Energies are from the Fermi level, and states are counted down to −12 eV. A shell may have gaps between its marks, so its centre is a mean and needn't be a level. Weight in a distant band can pull a mark far out, and the centre too.", "Densities of states are of both spins, and are converged to about 5%, except beside narrow peaks and in dips. Those at the Fermi level are averaged over about 0.1 eV, so beside a steep edge they take in its tail.", "The rest of the states lies in shells that aren't named, such as most elements' outer s, or in no orbital, as between the atoms. Most metals' empty p shells aren't projected on, so their neighbours' counts and shares take in part of that weight."], "values": {"filled_shells": {"Ti 3d": {"electrons_per_atom": 2.7, "centre_eV": -1.73, "lower_mark_eV": -4.9, "upper_mark_eV": -0.4}, "Nb 4d": {"electrons_per_atom": 4.4, "centre_eV": -1.37, "lower_mark_eV": -2.8, "upper_mark_eV": -0.5}, "N 2p": {"electrons_per_atom": 4.2, "centre_eV": -5.05, "lower_mark_eV": -6.1, "upper_mark_eV": -3.3}}, "states_at_the_fermi_level_per_eV_per_atom": 0.55, "mean_states_per_eV_per_atom_in_ranges_from_the_fermi_level": {"−1.5 to 0 eV": 1.02, "−0.3 to 0 eV": 0.6, "0 to 0.3 eV": 0.52, "0 to 1.5 eV": 0.91}, "shares_at_the_fermi_level_percent": {"Ti 3d": 61, "Nb 4d": 22, "N 2p": 1, "the rest": 16}, "states_at_the_fermi_level_per_eV_per_atom_of_its_element": {"Ti 3d": 0.56, "Nb 4d": 0.6, "N 2p": 0.018}}, "structure": {"cell": {"a": 4.168}, "sites": [["Ti", "3c", 0, 0.5, 0.5], ["Nb", "1a", 0, 0, 0], ["N", "1b", 0.5, 0.5, 0.5]], "relaxed_in": "r²SCAN", "starting_structure": "a calculated one from the Open Quantum Materials Database"}, "ground_state": {"method": "r²SCAN", "program": "our DFT code", "energy_above_hull_meV_per_atom": 67, "magnetic_order": "none"}, "notes_on_the_results": {"notes": ["Within 1.5 eV of the Fermi level the density of states, per eV and atom and averaged over about 0.1 eV, is highest (1.69) at −0.80 eV. It stays above half of that from −1.88 to −0.38 eV, which reaches beyond those 1.5 eV. Within 1.5 eV of the Fermi level it is lowest (0.45) at +0.45 eV."]}, "run_times": {"this_property": ["Our DFT code, r²SCAN single point with density of states (5 atoms, 9×9×9 k-mesh, 16×16×16 k-mesh for the density of states): 11 s on 4 vCPUs (AMD EPYC)."]}}